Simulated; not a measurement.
{"formula": "Ba7Mn8V2O10F23", "space_group": "Cmmm", "property": "electric field gradients and quadrupole couplings", "method": {"name": "r²SCAN+U (U = 1.7 eV on Mn and 1 eV on V)", "program": "dft", "known_error": "In our tests on 74 crystals, none a known magnet or with a U, 83 quadrupole couplings lay typically 10% from the measured ones, but small ones can be far off, and in four salts with nearly degenerate d orbitals Fe's Mössbauer splittings were mostly 1.6 to 3 times too large."}, "notes": ["The gradients are for atoms at rest. Vzz is the tensor's principal value of largest size. A coupling is the size of eQVzz/h, for the isotope's tabulated quadrupole moment Q (Stone, IAEA, INDC(NDS)-0833, 2021). A site's number counts its element's sites in the structure's order.", "The gradients are those of the magnetic state, whose order, uneven filling of the orbitals or slight distortion can give a site a gradient or an asymmetry that the structure's symmetry forbids. Where it makes a site's atoms differ, the largest is given. An NQR line leaves out the hyperfine field of that order, which would split it.", "The remaining notes are on the crystal's structure and ground state.", "r²SCAN+U can choose the wrong magnetic order, or give one to a crystal that really has none."], "caution": "Some of these results are doubtful; see the notes after them.", "structure": {"cell": {"a": 10.652, "b": 22.743, "c": 6.019}, "sites": [["Ba", "2a", 0, 0, 0], ["Ba", "4j", 0, 0.1286, 0.5], ["Ba", "8p", 0.202, 0.3696, 0], ["Mn", "4f", 0.25, 0.25, 0.5], ["Mn", "4h", 0.2003, 0, 0.5], ["Mn", "4i", 0, 0.2162, 0], ["Mn", "4l", 0, 0.5, 0.2635], ["V", "4j", 0, 0.368, 0.5], ["O", "4h", 0.3788, 0, 0.5], ["O", "8n", 0, 0.4122, 0.2609], ["O", "8q", 0.1325, 0.3268, 0.5], ["F", "2d", 0, 0, 0.5], ["F", "4g", 0.379, 0, 0], ["F", "4i", 0, 0.1255, 0], ["F", "4i", 0, 0.304, 0], ["F", "16r", 0.1433, 0.2052, 0.2504], ["F", "16r", 0.1672, 0.0632, 0.2642]], "relaxed_in": "r²SCAN+U (U = 1.7 eV on Mn and 1 eV on V)", "starting_structure": "a calculated one from the Open Quantum Materials Database"}, "values": {"sites": {"Ba1": {"Vzz_1e21_V_per_m2": -4.69, "asymmetry": 0.46, "isotope": "137Ba", "quadrupole_coupling_size_MHz": 26.7, "highest_NQR_line_MHz": 13.8}, "Ba2": {"Vzz_1e21_V_per_m2": -1.27, "asymmetry": 0.58, "isotope": "137Ba", "quadrupole_coupling_size_MHz": 7.24, "highest_NQR_line_MHz": 3.82}, "Ba3": {"Vzz_1e21_V_per_m2": -10.0, "asymmetry": 0.13, "isotope": "137Ba", "quadrupole_coupling_size_MHz": 57.3, "highest_NQR_line_MHz": 28.7}, "Mn1": {"Vzz_1e21_V_per_m2": -2.26, "asymmetry": 0.07, "isotope": "55Mn", "quadrupole_coupling_size_MHz": 18.0, "highest_NQR_line_MHz": 5.41}, "Mn2": {"Vzz_1e21_V_per_m2": 3.12, "asymmetry": 0.45, "isotope": "55Mn", "quadrupole_coupling_size_MHz": 24.9, "highest_NQR_line_MHz": 7.21}, "Mn3": {"Vzz_1e21_V_per_m2": -5.3, "asymmetry": 0.02, "isotope": "55Mn", "quadrupole_coupling_size_MHz": 42.3, "highest_NQR_line_MHz": 12.7}, "Mn4": {"Vzz_1e21_V_per_m2": 2.07, "asymmetry": 0.51, "isotope": "55Mn", "quadrupole_coupling_size_MHz": 16.5, "highest_NQR_line_MHz": 4.74}, "V": {"Vzz_1e21_V_per_m2": -2.48, "asymmetry": 0.49, "Vzz_axis": "along a", "isotope": "51V", "quadrupole_coupling_size_MHz": 3.12, "highest_NQR_line_MHz": 0.651}, "O1": {"Vzz_1e21_V_per_m2": -12.0, "asymmetry": 0.22, "isotope": "17O", "quadrupole_coupling_size_MHz": 7.41, "highest_NQR_line_MHz": 2.2}, "O2": {"Vzz_1e21_V_per_m2": 5.39, "asymmetry": 0.53, "isotope": "17O", "quadrupole_coupling_size_MHz": 3.34, "highest_NQR_line_MHz": 0.953}, "O3": {"Vzz_1e21_V_per_m2": 2.25, "asymmetry": 0.88, "isotope": "17O", "quadrupole_coupling_size_MHz": 1.4, "highest_NQR_line_MHz": 0.376}, "F1": {"Vzz_1e21_V_per_m2": 6.96, "asymmetry": 0.02}, "F2": {"Vzz_1e21_V_per_m2": 5.88, "asymmetry": 0.63}, "F3": {"Vzz_1e21_V_per_m2": 3.38, "asymmetry": 0.4}, "F4": {"Vzz_1e21_V_per_m2": 3.73, "asymmetry": 0.58}, "F5": {"Vzz_1e21_V_per_m2": 4.25, "asymmetry": 0.07}, "F6": {"Vzz_1e21_V_per_m2": 3.05, "asymmetry": 0.12}}}, "ground_state": {"method": "r²SCAN+U", "program": "dft", "energy_above_hull_meV_per_atom": 0, "magnetic_order": "ferrimagnetic", "kind_of_order_is_decided_in_this_method": false}, "notes_on_the_results": {"notes": ["By Löwdin's projections, V's d orbitals hold 3.25 electrons, and dxy + dx²−y² − (dxz + dyz)/2 − dz² is −0.07, with z along the axis of Vzz. These counts move charge from anions to cations, so they compare only between sites with like neighbours, and to about 0.03 electron. A positive imbalance makes Vzz more positive, but uneven p orbitals, which aren't counted, often outweigh it.", "At Ba1, Ba2, Ba3, Mn1, Mn2, Mn3, Mn4, O1, O2, O3, F1, F2, F3, F4, F5 and F6, a coarser mesh of k-points may change the gradient by up to a quarter, or by 0.04 × 10²¹ V/m² where it is small.", "Where the asymmetry is near 1, Vzz's sign and axis say little.", "The remaining notes are on the crystal's structure and ground state.", "The magnetic order is undecided, since the lowest states are too close to rank with confidence.", "The electrons with a U may settle in several states, and this is the lowest that a search found in this cell.", "The ground state's Fermi level lies about 0.2 eV above a gap of about 0.4 eV, with 1 electron between them for every 50 atoms, and about 0.8 eV below a gap of about 1.2 eV, with 3 holes between them for every 50 atoms.", "The crystal comes out as a metal with its U, which suits insulators: a U favours moments, and an order of charges or orbitals that would open a gap can be missed."]}, "run_times": {"this_property": ["r²SCAN+U single point with electric field gradients, 2 runs (50 atoms, spin-polarised): 2.6 min (105 k-points) and 3.7 min (168 k-points) on 16 vCPUs (AMD EPYC).", "r²SCAN+U single point (50 atoms, 120 k-points, spin-polarised): 3.1 min on 16 vCPUs (AMD EPYC).", "Together these used 2.5 vCPU-hours."]}}